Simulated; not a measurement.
{"formula": "CaCu8Zn3", "space_group": "P3m1", "property": "relaxed structure and formation energy", "method": {"name": "r²SCAN", "program": "dft", "known_error": "On alloys and other crystals with few anions or none in our tests, it missed measured formation enthalpies by 0.05 eV per atom and volumes by 1.5% on average. Its competing phases and elements may have used any of our builds. Put on one zero, their energies agreed within 0.13 meV per atom in nine of ten, but about one magnetic run in fifty ended in another state."}, "notes": ["A learned potential took the relaxation's first steps, and DFT finished it. No distortion of lower symmetry was looked for, except any that an order of spins or orbitals brings, so the crystal may be unstable against one.", "The hull is built from a list of measured and predicted phases of these elements, in the same method. Most of those were relaxed by a learned potential and then loosely by DFT, which in a few left the potential's cell as it was.", "In our tests the cohesive energies of 22 transition metals missed by 0.4 eV per atom on average, and a compound carries its elements' errors in proportion.", "The states at the Fermi level are averaged over about 0.1 eV.", "A label such as Cu1 counts that element's sites, in the structure's order.", "The formation energy is relative to fcc Ca, fcc Cu and hcp Zn.", "Our list of phases has no other structure of this formula, so none was compared."], "structure": {"cell": {"a": 4.867, "c": 8.047}, "sites": [["Ca", "1a", 0, 0, 0], ["Cu", "1b", "1/3", "2/3", 0.064], ["Cu", "1b", "1/3", "2/3", 0.5658], ["Cu", "3d", 0.1655, 0.8345, 0.3222], ["Cu", "3d", 0.503, 0.497, 0.802], ["Zn", "1a", 0, 0, 0.6041], ["Zn", "1c", "2/3", "1/3", 0.1776], ["Zn", "1c", "2/3", "1/3", 0.5134]], "relaxed_in": "r²SCAN", "before_relaxation": {"source": "a calculated one from the Alexandria database", "space_group": "P3m1", "cell": {"a": 4.968, "c": 8.066}, "sites": [["Ca", "1a", 0, 0, 0], ["Cu", "1b", "1/3", "2/3", 0.0631], ["Cu", "1b", "1/3", "2/3", 0.5643], ["Cu", "3d", 0.1651, 0.8349, 0.3214], ["Cu", "3d", 0.5033, 0.4967, 0.8016], ["Zn", "1a", 0, 0, 0.6016], ["Zn", "1c", "2/3", "1/3", 0.1755], ["Zn", "1c", "2/3", "1/3", 0.5113]]}}, "values": {"formation_energy_eV_per_atom": -0.021, "energy_above_hull_meV_per_atom": 107, "cohesive_energy_eV_per_atom": 3.16, "band_gap_eV": 0.0, "states_at_fermi_level_per_eV_per_atom": 0.32, "unenhanced_sommerfeld_coefficient_mJ_per_K2_per_mol_of_atoms": 0.75, "density_g_per_cm3": 7.49, "volume_Å3_per_atom": 13.75, "magnetic_order": "none", "dimensions_of_bonding": 3, "is_polar": true, "nearest_neighbours_Å": {"Cu–Cu": 2.38, "Cu–Zn": 2.66, "Ca–Cu": 2.86}, "neighbours": {"Ca": "12 Cu (3 at 2.86, 6 at 2.91 and 3 at 2.94 Å) and 4 Zn (3 at 3.15 and 1 at 3.19 Å)", "Cu1": "6 Cu (3 at 2.51 and 3 at 2.55 Å), 3 Ca at 2.86 Å and 3 Zn at 2.95 Å [icosahedron]", "Cu2": "6 Cu (3 at 2.38 and 3 at 2.42 Å) and 6 Zn (3 at 2.83 and 3 at 2.84 Å) [icosahedron]", "Cu3": "6 Cu (3 at 2.42, 2 at 2.45 and 1 at 2.51 Å), 5 Zn (1 at 2.66, 2 at 2.70 and 2 at 2.88 Å) and 1 Ca at 2.94 Å [icosahedron]", "Cu4": "6 Cu at 2.38 to 2.55 Å, 4 Zn (1 at 2.70, 2 at 2.91 and 1 at 3.32 Å) and 2 Ca at 2.91 Å [distorted icosahedron]", "Zn1": "12 Cu (3 at 2.66, 3 at 2.83 and 6 at 2.91 Å), 3 Zn at 2.90 Å and 1 Ca at 3.19 Å", "Zn2": "12 Cu (6 at 2.70, 3 at 2.95 and 3 at 3.32 Å), 1 Zn at 2.70 Å and 3 Ca at 3.15 Å", "Zn3": "12 Cu (3 at 2.70, 3 at 2.84 and 6 at 2.88 Å) and 4 Zn (1 at 2.70 and 3 at 2.90 Å)"}, "lowest_mixture_of_other_formulas": [{"formula": "Cu3Zn", "space_group": "Pm-3m", "share_of_atoms": 0.5, "formation_energy_eV_per_atom": -0.076, "structure_is_by_analogy": true}, {"formula": "Ca2Cu7Zn3", "space_group": "P2/m", "share_of_atoms": 0.5, "formation_energy_eV_per_atom": -0.181, "structure_is_by_analogy": true}], "energy_above_that_mixture_meV_per_atom": 107}, "notes_on_the_results": {"notes": ["No lower state came from starting with parallel spins."]}, "run_times": {"relaxation_and_ground_state": ["The learned potential PET-MAD, first guess at the structure, which DFT may not use (12 atoms): 12 s on 4 vCPUs (AMD EPYC).", "r²SCAN single point, 5 runs (12 atoms): from 7 s (243 k-points, light settings) to 44 s (243 k-points, spin-polarised, light settings) on 4 vCPUs, summing to 1.7 min.", "r²SCAN relaxation (12 atoms, 288 k-points, 5 steps): 19 s on 16 vCPUs (Intel Xeon).", "r²SCAN single point with band energies (12 atoms, 320 k-points, bands at 161 k-points): 34 s on 16 vCPUs (Intel Xeon).", "Together these used 22 vCPU-minutes."]}}